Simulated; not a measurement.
{"material": "amorphous SiO₂/largely crystalline HfO₂ with an oxide layer of 75% Nb and 25% Ba", "family": "dipole layers between amorphous silica and largely crystalline hafnia", "design": {"dopant": "Nb", "codopant": "Ba", "share": 25}, "added_cations_1e14_per_cm2": {"Ba": 1.81, "Nb": 5.44}, "method": "Learned potentials made this structure. NEP89 quenched the two films, and PET-MAD relaxed them, and then, with every mass set to 25 u, melted the middle of the stack at 5000 K, held it at 3200 K for 4.5 ps, cooled it to 1400 K in 9 ps and then to 100 K, and relaxed it. r²SCAN at 500 eV (PAW, Γ point, dipole correction) then relaxed it for up to 12 steps, towards 0.12 eV/Å. Atoms tagged 0 stayed where the potentials put them, and those tagged 2 moved as one body. The undoped stacks' and crystalline oxides' values were calculated beforehand in the DFT code, with the same PAW files. A threshold shift is the vacuum step of a blank, which is the same stack with a layer of HfO₂, less this stack's.", "check_against_measurements": "This method missed its check: for six elements, differences between mean shifts were 0.32 V off, where 0.25 was allowed and predicting no change gives 0.44. That supports a large change's direction, and not its size. The other quantities are unchecked. No measured shift was compared for Ba. No measured shift was compared for Nb.", "limits": "There is no silicon channel, gate metal or fixed charge, and the layer was put at the interface by hand. The potentials have no explicit long-range electrostatics. PET-MAD's energies favour large dipoles more than r²SCAN's do, so it probably exaggerates differences between layers. The slab's free faces can set its gap. The melt's height is fixed by an assumed volume for each oxide, which the added thickness mostly repeats.", "note": "This is one small glass. Its step scatters from glass to glass by 0.6 to 1.2 V, depending on the layer, so only the mean of many is a prediction. A state's shares are as the DFT code divides it among the atoms, and another division would give other shares.", "zero_of_the_shifts": "The blank only adds HfO₂ to HfO₂, which should shift nothing, yet its vacuum step lies 0.26 ± 0.05 V from that of the stack with no layer, for an unknown cause. So the zero of these shifts is unsure by about that much, and those from the blank were mostly more negative than the measured ones.", "threshold_shift_of_all_cells_V": {"mean": -0.672, "standard_error": 0.066, "cells": 127, "mean_from_the_stack_with_no_layer": -0.406}, "r2SCAN": {"vacuum_step_hafnia_less_silica_eV": -1.464, "slab_gap_eV": 3.163, "highest_filled_state_shares": {"O": 0.95, "Si": 0.0, "Hf": 0.05, "Ba": 0.0, "Nb": 0.0}, "lowest_empty_state_shares": {"O": 0.31, "Si": 0.01, "Hf": 0.02, "Ba": 0.0, "Nb": 0.65}, "threshold_shift_V": -0.08, "largest_force_left_eV_per_angstrom": 0.12, "dopants": {"Ba": {"effective_coordination_number": 5.79, "oxygen_bond_angstrom": 2.688, "share_of_its_oxygens_on_Si": 0.55, "share_of_its_oxygens_on_Hf": 0.18}, "Nb": {"effective_coordination_number": 4.74, "oxygen_bond_angstrom": 1.936, "share_of_its_oxygens_on_Si": 0.23, "share_of_its_oxygens_on_Hf": 0.54}}, "Si_O_Si_bridges": 44, "oxygens_on_one_Si": 8, "O_O_bonds": 0}, "structure_from_the_learned_potentials": {"cell_angstrom": [10.5, 10.5, 30.0], "elements": "O Si Si Si O O O Si O O O O O O O Si O O Si Si O O Si O O Si O O Si O Si O Si O Si O O O Si O O O O O Si Si O O O Si O O O O Si O O Si O O O O O Si O Si O Si Si Si O O O O O Hf O Hf O O Hf Hf Hf Hf Hf O O O Hf O O O O Hf O Hf O O O O O O O O O O O O O Hf O Hf Hf O Hf Hf O O O O Hf Hf O O O Hf O O Hf O Hf Hf Hf O O O Hf O O O O Hf O O O Ba O O O O O Nb Nb O O O O O O Nb O O Nb O O O Nb Nb Ba", "tags": "1110101001101010110001001000111010000111111011110110101010000101001110101111211111112121212222212212122212221221222111112111222111222211221221211111111111111111111111111", "positions_angstrom": [[5.908, 10.19, 16.414], [2.113, 8.205, 11.44], [1.063, 0.425, 11.795], [6.634, 8.382, 7.609], [1.869, 1.006, 13.076], [3.826, 2.789, 8.924], [7.106, 8.975, 11.68], [9.465, 2.589, 8.377], [0.504, 2.255, 7.913], [7.79, 6.937, 13.316], [1.314, 0.756, 10.166], [0.215, 10.23, 7.87], [1.373, 8.033, 10.014], [9.564, 5.928, 6.189], [3.563, 8.876, 11.499], [0.152, 10.073, 6.235], [7.546, 1.576, 11.778], [7.152, 4.123, 11.584], [8.408, 1.641, 5.94], [4.251, 2.934, 7.384], [5.741, 6.997, 7.611], [2.198, 6.68, 12.011], [5.97, 5.375, 7.532], [7.142, 5.053, 6.468], [6.333, 6.543, 11.051], [5.689, 0.572, 6.202], [8.088, 7.968, 7.066], [10.138, 7.206, 8.5], [8.874, 1.267, 10.959], [1.06, 9.292, 12.106], [6.197, 4.994, 10.593], [8.391, 1.663, 7.575], [3.562, 3.402, 10.442], [6.766, 9.087, 9.051], [2.854, 0.858, 6.248], [1.548, 0.157, 5.575], [4.211, 0.313, 5.532], [2.158, 4.242, 10.602], [10.415, 7.296, 10.018], [8.158, 3.042, 13.863], [4.676, 4.507, 10.803], [8.601, 0.006, 10.019], [1.93, 4.056, 16.106], [4.683, 4.481, 7.085], [7.862, 9.106, 10.264], [6.684, 7.505, 12.344], [3.404, 5.111, 14.432], [9.339, 2.455, 9.976], [3.076, 2.492, 6.323], [7.092, 2.871, 12.637], [0.073, 5.87, 10.767], [6.43, 4.784, 8.967], [9.096, 8.06, 10.558], [9.149, 4.119, 7.98], [8.813, 2.083, 15.072], [2.651, 0.53, 7.858], [1.464, 7.161, 14.947], [9.586, 7.378, 6.966], [9.504, 0.503, 5.541], [8.792, 3.213, 5.541], [6.974, 1.133, 5.351], [3.587, 2.232, 11.569], [6.045, 9.573, 6.696], [4.257, 9.134, 12.979], [5.433, 1.809, 7.238], [8.686, 4.574, 6.486], [10.014, 0.886, 12.05], [4.212, 1.742, 13.016], [1.388, 5.315, 11.551], [1.196, 0.878, 8.492], [5.586, 2.604, 13.091], [10.424, 8.464, 6.069], [8.543, 2.59, 21.003], [3.156, 6.209, 19.452], [10.027, 2.571, 18.919], [4.7, 7.092, 18.424], [10.146, 1.342, 22.834], [2.769, 4.562, 20.684], [6.054, 5.569, 18.888], [8.714, 2.971, 16.45], [4.592, 0.385, 17.768], [0.087, 3.573, 16.984], [9.946, 9.18, 20.527], [6.564, 9.235, 20.454], [6.646, 5.121, 24.222], [1.329, 1.802, 17.138], [4.898, 9.073, 24.587], [4.9, 4.153, 20.648], [4.898, 7.705, 23.116], [0.033, 2.136, 14.928], [3.142, 3.871, 22.636], [6.646, 6.589, 22.828], [10.15, 3.87, 22.639], [10.146, 5.12, 24.225], [3.144, 1.342, 22.831], [8.078, 1.546, 19.269], [4.893, 3.824, 24.587], [1.399, 9.07, 24.588], [1.028, 0.087, 20.149], [10.145, 6.59, 22.832], [5.423, 7.334, 20.815], [1.398, 3.823, 24.599], [1.395, 1.013, 24.649], [8.396, 1.016, 24.648], [3.942, 8.958, 18.854], [8.392, 6.268, 24.646], [6.653, 3.869, 22.639], [4.897, 1.014, 24.641], [1.0, 5.462, 20.8], [4.897, 2.455, 23.115], [6.654, 9.118, 22.633], [1.568, 1.773, 19.194], [1.396, 7.705, 23.113], [1.395, 6.266, 24.646], [8.397, 7.707, 23.114], [1.04, 6.787, 19.105], [8.317, 0.588, 15.068], [0.919, 9.971, 15.243], [1.371, 2.874, 20.957], [1.461, 8.12, 20.86], [10.146, 10.367, 24.219], [3.05, 9.661, 20.502], [3.352, 0.881, 19.381], [8.394, 5.266, 20.561], [3.148, 6.59, 22.832], [6.648, 10.37, 24.218], [10.148, 9.119, 22.632], [8.326, 10.454, 20.526], [9.94, 4.07, 20.454], [6.592, 8.281, 18.504], [1.395, 2.458, 23.123], [8.398, 2.459, 23.12], [3.145, 10.366, 24.218], [8.401, 3.824, 24.597], [8.178, 8.25, 16.094], [8.273, 7.996, 21.091], [3.145, 5.119, 24.223], [6.65, 1.341, 22.828], [5.833, 4.028, 15.224], [4.898, 6.267, 24.649], [8.4, 9.073, 24.589], [6.511, 5.523, 20.861], [3.145, 9.118, 22.631], [2.982, 3.438, 19.07], [5.378, 7.992, 13.178], [9.282, 9.072, 13.884], [4.88, 10.047, 21.129], [6.657, 2.976, 18.819], [3.504, 2.148, 14.506], [4.682, 0.194, 12.98], [4.386, 5.005, 17.242], [2.68, 8.469, 15.981], [4.998, 3.777, 18.625], [8.746, 0.177, 17.886], [0.141, 5.0, 18.462], [0.982, 4.657, 12.971], [3.056, 10.378, 16.432], [1.787, 7.744, 17.484], [4.543, 2.383, 17.245], [1.635, 1.082, 15.187], [10.003, 7.981, 19.019], [4.267, 7.667, 16.501], [4.139, 3.863, 15.605], [3.203, 8.871, 14.145], [10.235, 5.068, 15.565], [6.317, 0.335, 18.965], [1.414, 5.344, 14.714], [7.46, 9.503, 17.171], [7.718, 5.677, 15.541]]}, "structure_after_r2SCAN": {"cell_angstrom": [10.5, 10.5, 30.0], "elements": "O Si Si Si O O O Si O O O O O O O Si O O Si Si O O Si O O Si O O Si O Si O Si O Si O O O Si O O O O O Si Si O O O Si O O O O Si O O Si O O O O O Si O Si O Si Si Si O O O O O Hf O Hf O O Hf Hf Hf Hf Hf O O O Hf O O O O Hf O Hf O O O O O O O O O O O O O Hf O Hf Hf O Hf Hf O O O O Hf Hf O O O Hf O O Hf O Hf Hf Hf O O O Hf O O O O Hf O O O Ba O O O O O Nb Nb O O O O O O Nb O O Nb O O O Nb Nb Ba", "tags": "1110101001101010110001001000111010000111111011110110101010000101001110101111211111112121212222212212122212221221222111112111222111222211221221211111111111111111111111111", "positions_angstrom": [[5.793, 10.607, 16.114], [2.121, 8.319, 11.358], [0.996, 0.494, 11.751], [6.634, 8.382, 7.609], [1.777, 1.16, 12.996], [3.826, 2.789, 8.924], [7.106, 9.074, 11.667], [9.465, 2.589, 8.377], [0.504, 2.255, 7.913], [7.697, 7.062, 13.325], [1.286, 0.81, 10.149], [0.215, 10.23, 7.87], [1.366, 8.162, 9.94], [9.564, 5.928, 6.189], [3.56, 9.024, 11.336], [0.152, 10.073, 6.235], [7.484, 1.692, 11.72], [7.138, 4.252, 11.554], [8.408, 1.641, 5.94], [4.251, 2.934, 7.384], [5.741, 6.997, 7.611], [2.206, 6.786, 11.915], [5.97, 5.375, 7.532], [7.142, 5.053, 6.468], [6.29, 6.649, 11.015], [5.689, 0.572, 6.202], [8.088, 7.968, 7.066], [10.138, 7.206, 8.5], [8.813, 1.34, 10.93], [1.052, 9.372, 12.058], [6.165, 5.092, 10.568], [8.391, 1.663, 7.575], [3.528, 3.513, 10.373], [6.766, 9.087, 9.051], [2.854, 0.858, 6.248], [1.548, 0.157, 5.575], [4.211, 0.313, 5.532], [2.138, 4.381, 10.457], [10.417, 7.422, 9.996], [8.053, 3.121, 13.822], [4.641, 4.609, 10.764], [8.527, 0.109, 9.962], [1.837, 4.445, 15.933], [4.683, 4.481, 7.085], [7.851, 9.19, 10.247], [6.621, 7.614, 12.315], [3.269, 5.434, 14.179], [9.351, 2.516, 9.98], [3.076, 2.492, 6.323], [7.036, 2.993, 12.574], [0.046, 6.007, 10.752], [6.43, 4.784, 8.967], [9.114, 8.197, 10.543], [9.149, 4.119, 7.98], [8.73, 2.265, 15.048], [2.651, 0.53, 7.858], [1.265, 7.461, 14.736], [9.586, 7.378, 6.966], [9.504, 0.503, 5.541], [8.792, 3.213, 5.541], [6.974, 1.133, 5.351], [3.496, 2.361, 11.501], [6.045, 9.573, 6.696], [4.209, 9.298, 12.83], [5.433, 1.809, 7.238], [8.686, 4.574, 6.486], [9.93, 0.889, 12.018], [4.146, 1.905, 12.927], [1.384, 5.422, 11.45], [1.196, 0.878, 8.492], [5.526, 2.733, 12.986], [10.424, 8.464, 6.069], [8.402, 3.156, 20.694], [3.048, 6.702, 19.128], [9.961, 3.037, 18.693], [4.642, 7.637, 18.184], [10.008, 1.924, 22.525], [2.67, 5.102, 20.376], [5.964, 6.074, 18.596], [8.594, 3.17, 16.409], [4.519, 0.817, 17.469], [-0.008, 3.951, 16.778], [9.782, 9.749, 20.192], [6.449, 9.792, 20.135], [6.508, 5.703, 23.913], [1.255, 2.188, 16.938], [4.759, 9.655, 24.278], [4.79, 4.71, 20.37], [4.759, 8.287, 22.808], [-0.11, 2.356, 14.808], [3.003, 4.452, 22.328], [6.507, 7.171, 22.519], [10.011, 4.452, 22.331], [10.007, 5.701, 23.916], [3.005, 1.923, 22.522], [8.007, 2.064, 18.975], [4.755, 4.406, 24.278], [1.26, 9.652, 24.279], [0.924, 0.606, 19.931], [10.006, 7.171, 22.523], [5.287, 7.87, 20.493], [1.26, 4.405, 24.29], [1.257, 1.594, 24.34], [8.257, 1.598, 24.339], [3.799, 9.469, 18.545], [8.254, 6.85, 24.337], [6.514, 4.45, 22.33], [4.758, 1.596, 24.332], [0.889, 5.981, 20.532], [4.758, 3.037, 22.807], [6.515, 9.7, 22.324], [1.486, 2.26, 18.977], [1.257, 8.286, 22.805], [1.256, 6.848, 24.337], [8.258, 8.288, 22.805], [0.879, 7.285, 18.865], [8.232, 0.75, 15.156], [0.797, 10.234, 15.122], [1.26, 3.419, 20.682], [1.327, 8.64, 20.555], [10.008, 10.948, 23.911], [2.923, 10.169, 20.201], [3.248, 1.36, 19.076], [8.296, 5.824, 20.269], [3.009, 7.172, 22.523], [6.51, 10.952, 23.909], [10.01, 9.701, 22.324], [8.171, 11.041, 20.32], [9.826, 4.601, 20.168], [6.449, 8.82, 18.216], [1.257, 3.039, 22.814], [8.26, 3.041, 22.812], [3.007, 10.948, 23.909], [8.263, 4.406, 24.289], [8.097, 8.594, 15.963], [8.125, 8.553, 20.779], [3.006, 5.7, 23.914], [6.511, 1.922, 22.52], [5.75, 4.446, 14.854], [4.759, 6.848, 24.34], [8.261, 9.655, 24.281], [6.417, 6.072, 20.568], [3.007, 9.7, 22.322], [2.904, 3.917, 18.802], [5.303, 8.149, 13.094], [9.281, 9.127, 13.766], [4.757, 10.581, 20.801], [6.556, 3.496, 18.554], [3.409, 2.424, 14.35], [4.612, 0.357, 12.903], [4.381, 5.403, 16.903], [2.488, 8.826, 15.733], [4.893, 4.263, 18.354], [8.756, 0.506, 17.817], [-0.005, 5.466, 18.195], [0.947, 4.734, 12.84], [2.968, 10.769, 16.126], [1.582, 8.195, 17.229], [4.472, 2.822, 16.983], [1.553, 1.35, 15.051], [9.847, 8.454, 18.763], [4.095, 8.062, 16.274], [4.089, 4.21, 15.321], [3.054, 9.043, 13.895], [10.069, 5.312, 15.307], [6.245, 0.87, 18.616], [1.296, 5.632, 14.509], [7.446, 10.035, 16.825], [7.555, 6.025, 15.691]]}, "run_times": ["melt and quench of 2 cells with the learned potential PET-MAD, 64 runs (169 atoms): 2,236 to 5,344 s each on 4 vCPUs (AMD EPYC, Intel Xeon).", "r²SCAN relaxation, 127 runs (169 atoms): 127 to 1,087 s each on 16 vCPUs (AMD EPYC, Intel Xeon).", "HSE06 single point, 4 runs (169 atoms): 777 to 958 s each on 16 vCPUs (Intel Xeon)."]}